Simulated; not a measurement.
{"formula": "Ba3Zr2O7", "space_group": "I4/mmm", "property": "spin–orbit splittings at the band edges", "method": {"name": "r²SCAN with spin–orbit coupling", "program": "dft", "known_error": "In our tests on 11 semiconductors with no atom heavier than tellurium, r²SCAN's split-off energies were typically 5% under the measured ones (in Carrier and Wei, arXiv:cond-mat/0403409), while its gaps are usually too narrow, and its spin splittings have had only one test against measurement (Sakano et al., arXiv:1205.3005)."}, "notes": ["The bands, and so the gap, were made self-consistent with spin–orbit coupling, with no atom moved.", "The crystal has an inversion, which with time reversal keeps every level twofold, so no band's spins are split.", "Coordinates of k are in the reciprocal axes of the conventional cell.", "The remaining notes are on the crystal's structure and ground state.", "The gap in r²SCAN is typically 20 to 30% too narrow, by our tests."], "values": {"r²SCAN_gap_without_the_coupling_eV": 3.72, "r²SCAN_gap_with_the_coupling_eV": 3.72, "valence_top_at": "zone-boundary point k = (0.5, 0.5, 0)", "conduction_bottom_at": "Γ", "valence_spin_splitting_meV": 0, "valence_spin_splitting_coefficient_α_eV_Å": 0, "conduction_spin_splitting_meV": 0, "conduction_spin_splitting_coefficient_α_eV_Å": 0}, "structure": {"cell": {"a": 4.203, "c": 21.854}, "sites": [["Ba", "2a", 0, 0, 0], ["Ba", "4e", 0, 0, 0.186], ["Zr", "4e", 0, 0, 0.4027], ["O", "2b", 0, 0, 0.5], ["O", "4e", 0, 0, 0.307], ["O", "8g", 0, 0.5, 0.0962]], "relaxed_in": "r²SCAN", "starting_structure": "a calculated one from the Materials Project"}, "ground_state": {"method": "r²SCAN", "program": "dft", "energy_above_hull_meV_per_atom": 0, "magnetic_order": "none"}, "notes_on_the_results": {"notes": ["Without the coupling, neither edge is a threefold level that lies clear of the other bands, so no split-off energy is given."]}, "run_times": {"this_property": ["r²SCAN+SOC single point with band energies (12 atoms, 64 k-points, with a search for the band edges): 94 s on 16 vCPUs (AMD EPYC)."]}}